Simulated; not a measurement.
{"formula": "Ti12ZnIn3", "space_group": "P4/mmm", "property": "relaxed structure and formation energy", "method": {"name": "r²SCAN", "program": "dft", "known_error": "On alloys and other crystals with few anions or none in our tests, it missed measured formation enthalpies by 0.05 eV per atom and volumes by 1.5% on average. Its competing phases and elements may have used any of our builds. Put on one zero, their energies agreed within 0.13 meV per atom in nine of ten, but about one magnetic run in fifty ended in another state."}, "notes": ["A learned potential took the relaxation's first steps, and DFT finished it. No distortion of lower symmetry was looked for, except any that an order of spins or orbitals brings, so the crystal may be unstable against one.", "The hull is built from a list of measured and predicted phases of these elements, in the same method. Most of those were relaxed by a learned potential and then loosely by DFT, which in a few left the potential's cell as it was.", "In our tests the cohesive energies of 22 transition metals missed by 0.4 eV per atom on average, and a compound carries its elements' errors in proportion.", "The states at the Fermi level are averaged over about 0.1 eV.", "A label such as Ti1 counts that element's sites, in the structure's order.", "The formation energy is relative to ω-Ti (lower in r²SCAN than its usual form), hcp Zn and tetragonal In.", "Our list of phases has no other structure of this formula, so none was compared.", "r²SCAN can give a metal moments that are too large, or that the real one lacks, and can choose the wrong order."], "structure": {"cell": {"a": 4.182, "c": 16.628}, "sites": [["Ti", "1a", 0, 0, 0], ["Ti", "1b", 0, 0, 0.5], ["Ti", "2g", 0, 0, 0.2433], ["Ti", "4i", 0, 0.5, 0.1163], ["Ti", "4i", 0, 0.5, 0.3719], ["Zn", "1c", 0.5, 0.5, 0], ["In", "1d", 0.5, 0.5, 0.5], ["In", "2h", 0.5, 0.5, 0.2445]], "relaxed_in": "r²SCAN", "before_relaxation": {"source": "a calculated one from the Alexandria database", "space_group": "P4/mmm", "cell": {"a": 4.132, "c": 16.457}, "sites": [["Ti", "1a", 0, 0, 0], ["Ti", "1b", 0, 0, 0.5], ["Ti", "2g", 0, 0, 0.2449], ["Ti", "4i", 0, 0.5, 0.1179], ["Ti", "4i", 0, 0.5, 0.3728], ["Zn", "1c", 0.5, 0.5, 0], ["In", "1d", 0.5, 0.5, 0.5], ["In", "2h", 0.5, 0.5, 0.2452]]}}, "values": {"formation_energy_eV_per_atom": -0.167, "energy_above_hull_meV_per_atom": 14, "cohesive_energy_eV_per_atom": 4.22, "band_gap_eV": 0.0, "states_at_fermi_level_per_eV_per_atom": 0.62, "unenhanced_sommerfeld_coefficient_mJ_per_K2_per_mol_of_atoms": 1.46, "density_g_per_cm3": 5.62, "volume_Å3_per_atom": 18.17, "magnetic_order": "ferromagnetic", "kind_of_order_is_decided_in_this_method": true, "net_moment_μB_per_formula_unit": 17.68, "dimensions_of_bonding": 3, "is_polar": false, "nearest_neighbours_Å": {"Ti–Ti": 2.85, "Ti–Zn": 2.85, "Ti–In": 2.96}, "neighbours": {"Ti1": "8 Ti at 2.85 Å and 4 Zn at 2.96 Å [cuboctahedron]", "Ti2, Ti3 and Ti5": "4 In at 2.96 to 2.98 Å and 8 Ti at 2.96 to 2.99 Å [cuboctahedron]", "Ti4": "8 Ti (2 at 2.85, 4 at 2.96 and 2 at 2.97 Å), 2 Zn at 2.85 Å and 2 In at 2.99 Å [cuboctahedron]", "Zn": "12 Ti (8 at 2.85 and 4 at 2.96 Å) [cuboctahedron]", "In1 and In2": "12 Ti at 2.96 to 2.99 Å [cuboctahedron]"}, "lowest_mixture_of_other_formulas": [{"formula": "Ti3In", "space_group": "I4/mmm", "share_of_atoms": 0.75, "formation_energy_eV_per_atom": -0.197, "structure_is_from": "the Materials Project"}, {"formula": "Ti2Zn", "space_group": "I4/mmm", "share_of_atoms": 0.188, "formation_energy_eV_per_atom": -0.18, "structure_is_from": "the Materials Project"}, {"formula": "Ti", "share_of_atoms": 0.062}], "energy_above_that_mixture_meV_per_atom": 14}, "run_times": {"relaxation_and_ground_state": ["The learned potential PET-MAD, first guess at the structure, which DFT may not use (16 atoms): 17 s on 4 vCPUs (AMD EPYC).", "r²SCAN single point, 3 runs (16 atoms): from 13 s (196 k-points, light settings) to 39 s (32 k-points, spin-polarised) on 4 vCPUs (AMD EPYC), summing to 69 s.", "r²SCAN single point, 42 runs (spin-polarised): from 10 s (16 atoms, 196 k-points, light settings) to 3.2 min (32 atoms, 100 k-points, light settings) on 16 vCPUs, summing to 37 min.", "r²SCAN relaxation, 8 runs (16 atoms, spin-polarised): from 26 s (243 k-points, 5 steps) to 1.9 min (726 k-points, 5 steps) on 16 vCPUs (AMD EPYC), summing to 9.5 min.", "r²SCAN single point, 3 runs (16 atoms, spin-polarised): from 2.2 min (196 k-points, light settings) to 13 min (726 k-points) on 16 vCPUs (AMD EPYC), summing to 27 min.", "r²SCAN relaxation, 2 runs (16 atoms, 243 k-points, spin-polarised, 8 steps): 19 min each on 16 vCPUs (AMD EPYC).", "r²SCAN single point with band energies (16 atoms, 726 k-points, bands at 102 k-points, spin-polarised): 55 s on 16 vCPUs (AMD EPYC).", "Together these used 30 vCPU-hours."]}}